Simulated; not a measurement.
{"formula": "KCaPS4", "space_group": "P2_1/m", "property": "effective masses", "method": {"name": "r²SCAN+rVV10 without spin–orbit coupling or phonons, as the bare bands' conductivity masses, averaged over each edge's carriers at 300 K", "program": "The DFT code and BoltzTraP2 26.3.1", "known_error": "In our tests against HSE06 with spin–orbit coupling, r²SCAN's mean masses were 8% off for the electrons of 12 semiconductors and 13% off for the holes of nine, which were mostly too light."}, "notes": ["A carrier's mass is the harmonic mean over directions.", "The distance to the next band is the least at one k-point, among the states within 0.1 eV of the edge.", "Coordinates of k are in the reciprocal axes of the conventional cell.", "The remaining notes are on the crystal's structure and ground state.", "The gap in r²SCAN+rVV10 is typically 20 to 30% too narrow, by our tests."], "values": {"electron_mass_mₑ": 0.89, "electron_masses_by_direction_mₑ": {"along b": 0.52, "at 13° from a": 1.3, "at 13° from the normal to the ab plane": 1.6}, "electron_density_of_states_mass_mₑ": 0.94, "effective_density_of_conduction_states_at_300_K_per_cm3": 2.3e+19, "conduction_bottom_at": "zone-boundary point k = (0.5, 0, 0)", "distance_to_the_next_conduction_band_eV": 0.2, "hole_mass_mₑ": 1.4, "hole_masses_by_direction_mₑ": {"along b": 0.55, "along c": 4.8, "normal to the bc plane": 10}, "hole_density_of_states_mass_mₑ": 3.3, "effective_density_of_valence_states_at_300_K_per_cm3": 1.5e+20, "valence_top_at": "Γ", "distance_to_the_next_valence_band_eV": 0.12}, "structure": {"cell": {"a": 6.433, "b": 6.567, "c": 8.449, "beta": 107.5}, "sites": [["K", "2e", 0.2263, 0.25, 0.4329], ["Ca", "2e", 0.2668, 0.25, 0.9498], ["P", "2e", 0.7085, 0.25, 0.815], ["S", "2e", 0.8899, 0.25, 0.0592], ["S", "2e", 0.9, 0.25, 0.662], ["S", "4f", 0.4952, 0.5033, 0.2288]], "relaxed_in": "r²SCAN+rVV10", "starting_structure": "a calculated one from the Alexandria database"}, "ground_state": {"method": "r²SCAN+rVV10", "program": "dft", "energy_above_hull_meV_per_atom": 0, "magnetic_order": "none"}, "run_times": {"this_property": ["r²SCAN+rVV10 single point with band energies, 5 runs (14 atoms, 30 k-points): from 8 s (bands at 53 k-points) to 13 s (bands at 253 k-points) on 16 vCPUs (AMD EPYC), summing to 54 s.", "r²SCAN+rVV10 single point with band energies (14 atoms, 30 k-points, bands at 1 k-point): 13 s on 4 vCPUs (Intel Xeon).", "BoltzTraP2, band interpolation and Boltzmann transport (14 atoms, 7 bands, 497 irreducible k-points): 5 s on 4 vCPUs (AMD EPYC).", "Together these used 16 vCPU-minutes."]}}